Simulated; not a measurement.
{"formula": "Ti12PdIn3", "space_group": "P4/mmm", "property": "electric field gradients and quadrupole couplings", "method": {"name": "r²SCAN", "program": "our DFT code", "known_error": "In our tests on 74 crystals, none a known magnet or with a U, 83 quadrupole couplings lay typically 10% from the measured ones, but small ones can be far off, and in four salts with nearly degenerate d orbitals Fe's Mössbauer splittings were mostly 1.6 to 3 times too large."}, "notes": ["The gradients are for atoms at rest. Vzz is the tensor's principal value of largest size. A coupling is the size of eQVzz/h, for the isotope's tabulated quadrupole moment Q (Stone, IAEA, INDC(NDS)-0833, 2021). A site's number counts its element's sites in the structure's order.", "Spin–orbit coupling is left out, which can move the gradients at and beside In. In our tests it moved some heavy elements' by next to nothing, and Bi's in Bi₂Se₃ by over half.", "The gradient at Pd is what is left of large parts that cancel. In our repeats of gradients over 0.3 × 10²¹ V/m² that passed our other checks, our DFT code's and VASP's sizes differed by over a quarter at 3 of 36 sites of Pd and 12 of 55 of Pt.", "The gradients are those of the magnetic state, whose order, uneven filling of the orbitals or slight distortion can give a site a gradient or an asymmetry that the structure's symmetry forbids. Where it makes a site's atoms differ, the largest is given. An NQR line leaves out the hyperfine field of that order, which would split it.", "The remaining notes are on the crystal's structure and ground state.", "r²SCAN can give a metal moments that are too large, or that the real one lacks, and can choose the wrong order."], "caution": "Some of these results are doubtful; see the notes after them.", "structure": {"cell": {"a": 4.206, "c": 16.245}, "sites": [["Ti", "1a", 0, 0, 0], ["Ti", "1b", 0, 0, 0.5], ["Ti", "2g", 0, 0, 0.2385], ["Ti", "4i", 0, 0.5, 0.1132], ["Ti", "4i", 0, 0.5, 0.3701], ["Pd", "1c", 0.5, 0.5, 0], ["In", "1d", 0.5, 0.5, 0.5], ["In", "2h", 0.5, 0.5, 0.2415]], "relaxed_in": "r²SCAN", "starting_structure": "a calculated one from the Alexandria database"}, "values": {"sites": {"Ti1": {"Vzz_1e21_V_per_m2": 0.86, "asymmetry": 0.0, "isotope": "49Ti", "quadrupole_coupling_size_MHz": 5.16, "highest_NQR_line_MHz": 1.11}, "Ti2": {"Vzz_1e21_V_per_m2": -1.28, "asymmetry": 0.0, "isotope": "49Ti", "quadrupole_coupling_size_MHz": 7.66, "highest_NQR_line_MHz": 1.64}, "Ti3": {"Vzz_1e21_V_per_m2": -3.18, "asymmetry": 0.0, "isotope": "49Ti", "quadrupole_coupling_size_MHz": 19.0, "highest_NQR_line_MHz": 4.06}, "Ti4": {"Vzz_1e21_V_per_m2": 0.6, "asymmetry": 0.94, "isotope": "49Ti", "quadrupole_coupling_size_MHz": 3.56, "highest_NQR_line_MHz": 0.69}, "Ti5": {"Vzz_1e21_V_per_m2": -1.6, "asymmetry": 0.03, "isotope": "49Ti", "quadrupole_coupling_size_MHz": 9.55, "highest_NQR_line_MHz": 2.05}, "Pd": {"Vzz_1e21_V_per_m2": 1.36, "asymmetry": 0.0, "isotope": "105Pd", "quadrupole_coupling_size_MHz": 21.7, "highest_NQR_line_MHz": 6.5}, "In1": {"Vzz_1e21_V_per_m2": 0.19, "asymmetry": 0.0, "Vzz_axis": "along c", "isotope": "115In", "quadrupole_coupling_size_MHz": 3.59, "highest_NQR_line_MHz": 0.599}, "In2": {"Vzz_1e21_V_per_m2": -0.14, "asymmetry": 0.0, "Vzz_axis": "along c", "isotope": "115In", "quadrupole_coupling_size_MHz": 2.63, "highest_NQR_line_MHz": 0.438}}}, "ground_state": {"method": "r²SCAN", "program": "our DFT code", "energy_above_hull_meV_per_atom": 45, "magnetic_order": "ferrimagnetic", "kind_of_order_is_decided_in_this_method": false}, "notes_on_the_results": {"notes": ["By Löwdin's projections, In1's p orbital along the axis of Vzz holds 1.00 electrons, and the two across it 1.00 each on average; In2's p orbital along the axis of Vzz holds 1.01 electrons, and the two across it 1.00 each on average. These counts move charge from anions to cations, so they compare only between sites with like neighbours, and to about 0.03 electron. In our tests an imbalance of under 0.2 electron followed the gradient poorly.", "At Ti1, Ti2, Ti3, Ti4, Ti5 and Pd, a coarser mesh of k-points may change the gradient by up to a quarter, or by 0.04 × 10²¹ V/m² where it is small.", "Where the asymmetry is near 1, Vzz's sign and axis say little.", "The remaining notes are on the crystal's structure and ground state.", "The magnetic order is undecided, since the runs disagree on how the lowest states rank."]}, "run_times": {"this_property": ["Our DFT code, r²SCAN single point with electric field gradients, 2 runs (16 atoms, spin-polarised): 37 s (288 k-points) and 68 s (676 k-points) on 16 vCPUs (AMD EPYC).", "Our DFT code, r²SCAN single point (16 atoms, 726 k-points, spin-polarised): 82 s on 16 vCPUs (AMD EPYC).", "Together these used 50 vCPU-minutes."]}}